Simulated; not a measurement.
{"formula": "Sr2CaTi3O9", "space_group": "P1", "property": "Bader charges", "method": {"name": "r²SCAN, with Bader's analysis of the density", "program": "our DFT code", "known_error": "In our tests on over 100 crystals, our DFT code's and VASP's mean charges of an element differed by 0.01 e in the median, and by about 0.3 e at most, in perchlorates, where our DFT code's match a calculation with all the electrons."}, "notes": ["A Bader charge is not an oxidation state: in a salt it's usually smaller, and in an alloy it also counts how the atoms share the space.", "Our own script averages the atoms' charges, and gives any maximum of the density on a bond between two like atoms of a non-metal or metalloid to those atoms.", "The remaining notes are on the crystal's structure and ground state.", "The gap in r²SCAN is typically 20 to 30% too narrow, by our tests."], "caution": "The crystal's structure or ground state is in some doubt; see the notes after the results.", "structure": {"cell": {"a": 5.504, "b": 9.497, "c": 13.463, "alpha": 89.61, "beta": 89.86, "gamma": 89.89}, "sites": [["Sr", "1a", 0, 0, 0], ["Sr", "1a", 0, 0.6653, 0.6675], ["Sr", "1a", 0.4987, 0.168, 0.169], ["Sr", "1a", 0.4994, 0.5019, 0.5006], ["Sr", "1a", 0.4984, 0.8313, 0.8352], ["Sr", "1a", 0.994, 0.673, 0.1739], ["Sr", "1a", 0.9946, 0.006, 0.5075], ["Sr", "1a", 0.9987, 0.3331, 0.3344], ["Ca", "1a", -0.0064, 0.3467, 0.8478], ["Ca", "1a", 0.4999, 0.5125, 0.0134], ["Ca", "1a", 0.5013, 0.8457, 0.3468], ["Ca", "1a", 0.5044, 0.1796, 0.6811], ["Ti", "1a", 0.0014, 0.0037, 0.2565], ["Ti", "1a", 0.0015, 0.6723, 0.4226], ["Ti", "1a", 0.0044, 0.0088, 0.7556], ["Ti", "1a", 0.0047, 0.3362, 0.592], ["Ti", "1a", 0.4955, 0.1763, 0.9212], ["Ti", "1a", 0.4966, 0.5076, 0.2557], ["Ti", "1a", 0.4969, 0.838, 0.0908], ["Ti", "1a", 0.4964, 0.1713, 0.4254], ["Ti", "1a", 0.496, 0.5009, 0.7584], ["Ti", "1a", 0.497, 0.841, 0.5904], ["Ti", "1a", 1.0004, 0.339, 0.0879], ["Ti", "1a", 1.0003, 0.6702, 0.9226], ["O", "1a", 0.2206, 0.2331, 0.9974], ["O", "1a", 0.2212, 0.5854, 0.8218], ["O", "1a", 0.2249, 0.5659, 0.3335], ["O", "1a", 0.2252, 0.9209, 0.1555], ["O", "1a", 0.2238, 0.2538, 0.4881], ["O", "1a", 0.2251, 0.8969, 0.6666], ["O", "1a", 0.2583, 0.0933, 0.3207], ["O", "1a", 0.2587, 0.7292, 0.5033], ["O", "1a", 0.2566, 0.3959, 0.1695], ["O", "1a", 0.2569, 0.7596, 0.9877], ["O", "1a", 0.2672, 0.0577, 0.8356], ["O", "1a", 0.268, 0.4257, 0.6517], ["O", "1a", 0.4284, 0.3245, 0.8258], ["O", "1a", 0.4529, 0.6593, 0.1601], ["O", "1a", 0.4547, 0.9919, 0.4933], ["O", "1a", 0.5373, 0.0055, 0.0043], ["O", "1a", 0.5356, 0.3372, 0.3379], ["O", "1a", 0.5386, 0.6683, 0.6723], ["O", "1a", 0.7182, 0.2842, -0.0061], ["O", "1a", 0.7187, 0.5627, 0.8547], ["O", "1a", 0.7203, 0.6119, 0.3306], ["O", "1a", 0.7198, 0.9017, 0.1857], ["O", "1a", 0.7187, 0.2365, 0.5206], ["O", "1a", 0.7191, 0.9468, 0.6652], ["O", "1a", 0.7566, 0.4339, 0.1648], ["O", "1a", 0.7565, 0.7407, 0.0117], ["O", "1a", 0.7588, 0.0757, 0.3451], ["O", "1a", 0.7583, 0.7672, 0.4993], ["O", "1a", 0.77, 0.1126, 0.8315], ["O", "1a", 0.7705, 0.4021, 0.687], ["O", "1a", 0.9554, 0.4974, 0.5005], ["O", "1a", 0.9535, 0.8312, 0.832], ["O", "1a", 0.9556, 0.1635, 0.1632], ["O", "1a", 1.0526, 0.5004, 0.0011], ["O", "1a", 1.0504, 0.835, 0.336], ["O", "1a", 1.0608, 0.1651, 0.6669]], "relaxed_in": "r²SCAN", "starting_structure": "a calculated one from the Alexandria database"}, "values": {"mean_charges_e": {"Sr": 1.62, "Ca": 1.63, "Ti": 2.33, "O": -1.32}, "mean_basin_volumes_Å3": {"Sr": 15.2, "Ca": 11.8, "Ti": 6.7, "O": 12.6}}, "ground_state": {"method": "r²SCAN", "program": "our DFT code", "energy_above_hull_meV_per_atom": 12, "magnetic_order": "none"}, "notes_on_the_results": {"notes": ["The remaining notes are on the crystal's structure and ground state.", "The crystal's relaxation moved far from the starting structure."]}, "run_times": {"this_property": ["Our DFT code, r²SCAN single point with Bader charges (60 atoms, 60 k-points): 1.7 min on 16 vCPUs (Intel Xeon)."]}}